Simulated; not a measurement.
{"formula": "AgBO2", "space_group": "I-42d", "property": "phonon spectrum", "method": {"name": "harmonic phonons by finite displacements in r²SCAN", "program": "The DFT code for the forces and phonopy 4.13 for the interpolation, with our own scripts for the force constants and sums", "known_error": "In our tests of r²SCAN on insulators without moments, the highest optical frequency at Γ, without any longitudinal shift, was typically 1.3% from the measured one (91 crystals) and the entropy at 298 K 1.2% (62), with nine in ten within about 6 and 4%, but one soft polar mode was 30% too low."}, "notes": ["The force constants are from frozen waves at 10 distinct wavevectors, on a superlattice that is at least 13 Å across.", "The LO–TO splitting is from Born charges and ε∞ found by perturbation theory with r²SCAN.", "The optical frequencies at Γ are without the shift of the longitudinal modes.", "The sums over the modes are given whether or not the crystal survives to each temperature, and leave out anharmonicity and thermal expansion.", "An instability between the calculated wavevectors could be missed, as could a weak one to a uniform strain.", "The Debye temperature is that of a Debye spectrum with the same mean frequency, and can lie far from the usual one, which rests on the sound waves.", "The dispersion's lines are in the reciprocal axes of the conventional cell, and run from Γ up to the wave that doubles the primitive cell. A point with * is interpolated, which is least sure for the lowest branches, and can make a real mode imaginary. At ζ = 0 the longitudinal modes have their shift for that direction.", "Wavevectors q are in the reciprocal axes of the conventional cell.", "The remaining notes are on the crystal's structure and ground state.", "r²SCAN puts Cu's and Ag's filled d levels too high, so such a compound's gap is typically 0.8 to 1.5 eV too narrow, and can close."], "caution": "The crystal's structure or ground state is in some doubt; see the notes after the results.", "structure": {"cell": {"a": 4.671, "c": 6.761}, "sites": [["Ag", "4a", 0, 0, 0], ["B", "4b", 0, 0, 0.5], ["O", "8d", 0.4108, 0.25, 0.125]], "relaxed_in": "r²SCAN", "starting_structure": "a guess, made by putting other elements into a known structure and scaling its cell"}, "values": {"has_imaginary_modes": false, "highest_frequency_cm-1": 1014, "optical_frequencies_at_gamma_cm-1": [108, 108, 120, 158, 197, 197, 262, 262, 428, 444, 538, 570, 641, 641, 731, 738, 738, 835, 843, 843, 965], "highest_longitudinal_frequency_at_gamma_cm-1": 999, "frequencies_at_zone_boundary_cm-1": {"q = (0, 0, 1)": [66, 66, 107, 107, 124, 124, 173, 173, 397, 397, 423, 423, 460, 460, 523, 523, 694, 694, 740, 740, 876, 876, 977, 977], "q = (1/2, 1/2, 0)": [80, 80, 106, 106, 118, 118, 235, 235, 334, 334, 392, 392, 459, 459, 574, 574, 715, 715, 747, 747, 834, 834, 979, 979], "q = (1/2, 0, 1/2)": [80, 86, 94, 107, 110, 134, 170, 181, 310, 358, 362, 403, 464, 483, 585, 588, 630, 730, 734, 802, 832, 860, 922, 1014]}, "dispersion_cm-1": {"(ζ, 0, 0)": {"ζ = 0": [0, 0, 0, 108, 108, 120, 158, 197, 232, 262, 262, 428, 444, 538, 570, 641, 694, 731, 738, 792, 835, 843, 965, 999], "ζ = 1/4*": [50, 60, 101, 101, 113, 120, 197, 203, 249, 275, 277, 423, 431, 538, 565, 631, 690, 729, 733, 807, 815, 837, 977, 993], "ζ = 1/2": [79, 79, 95, 110, 130, 137, 170, 269, 274, 335, 348, 389, 433, 526, 559, 604, 675, 713, 729, 769, 836, 866, 971, 985], "ζ = 3/4*": [78, 87, 99, 103, 127, 131, 163, 234, 339, 376, 389, 415, 452, 494, 540, 560, 674, 696, 736, 745, 864, 890, 963, 980], "ζ = 1": [66, 66, 107, 107, 124, 124, 173, 173, 397, 397, 423, 423, 460, 460, 523, 523, 694, 694, 740, 740, 876, 876, 977, 977]}, "(ζ, ζ, 0)": {"ζ = 0": [0, 0, 0, 108, 108, 120, 158, 197, 232, 262, 262, 428, 444, 538, 570, 641, 694, 731, 738, 792, 835, 843, 965, 999], "ζ = 1/8*": [45, 46, 79, 102, 112, 117, 183, 215, 234, 256, 273, 424, 438, 538, 568, 638, 697, 731, 733, 797, 826, 836, 972, 995], "ζ = 1/4": [73, 77, 97, 106, 116, 124, 223, 224, 252, 281, 317, 416, 419, 533, 564, 627, 703, 725, 733, 792, 812, 835, 982, 986], "ζ = 3/8*": [79, 84, 103, 108, 116, 122, 220, 245, 290, 335, 383, 391, 413, 508, 561, 602, 709, 720, 739, 762, 827, 835, 978, 984], "ζ = 1/2": [80, 80, 106, 106, 118, 118, 235, 235, 334, 334, 392, 392, 459, 459, 574, 574, 715, 715, 747, 747, 834, 834, 979, 979]}, "(0, 0, ζ)": {"ζ = 0": [0, 0, 0, 108, 108, 120, 193, 197, 197, 262, 262, 428, 444, 538, 629, 641, 641, 738, 738, 835, 843, 843, 932, 965], "ζ = 1/4*": [43, 43, 70, 103, 103, 119, 206, 206, 211, 274, 274, 425, 442, 534, 628, 628, 636, 739, 739, 817, 848, 848, 936, 972], "ζ = 1/2": [68, 68, 100, 100, 100, 116, 202, 202, 271, 322, 322, 422, 435, 522, 595, 595, 652, 740, 740, 775, 861, 861, 947, 982], "ζ = 3/4*": [69, 69, 105, 111, 114, 114, 185, 185, 345, 385, 385, 422, 431, 497, 552, 552, 670, 729, 740, 740, 872, 872, 962, 985], "ζ = 1": [66, 66, 107, 107, 124, 124, 173, 173, 397, 397, 423, 423, 460, 460, 523, 523, 694, 694, 740, 740, 876, 876, 977, 977]}}, "density_of_states": {"bin_width_cm-1": 100, "percent_of_modes": [12, 16, 10, 9, 10, 8, 6, 12, 9, 8, 1]}, "mean_frequency_cm-1": 461, "mean_frequency_by_element_cm-1": {"Ag": 111, "B": 714, "O": 510}, "debye_temperature_of_the_mean_frequency_K": 885, "widest_gap_cm-1": 32, "branch_groups": [{"branches": 6, "range_cm-1": [0, 137], "kinetic_energy_percent": {"Ag": 94}}, {"branches": 16, "range_cm-1": [158, 890], "kinetic_energy_percent": {"O": 65, "B": 32}}, {"branches": 2, "range_cm-1": [922, 1014], "kinetic_energy_percent": {"O": 62, "B": 38}}], "zero_point_energy_meV_per_atom": 85.8, "vibrational_free_energy_meV_per_atom": {"50 K": 86, "100 K": 84, "200 K": 75, "298 K": 60, "600 K": -19, "1000 K": -175}, "vibrational_entropy_J_per_K_mol_atoms": {"50 K": 1.6, "100 K": 5.3, "200 K": 11.9, "298 K": 17.7, "600 K": 31.3, "1000 K": 43.1}, "isochoric_heat_capacity_J_per_K_mol_atoms": {"50 K": 3.5, "100 K": 7.2, "200 K": 12.5, "298 K": 16.5, "600 K": 21.9, "1000 K": 23.7}, "isochoric_specific_heat_at_298_K_J_per_g_K": 0.437, "mean_on_site_force_constant_N_per_m": {"Ag": 94, "B": 350, "O": 301}, "rms_displacement_along_one_axis_at_298_K_Å": {"Ag": 0.086, "B": 0.065, "O": 0.074}, "rms_displacement_along_one_axis_at_0_K_Å": {"Ag": 0.04, "B": 0.051, "O": 0.053}, "rms_displacement_by_axis_at_298_K_Å": {"Ag": {"c": 0.091, "perpendicular to c": 0.083}, "B": {"c": 0.066, "perpendicular to c": 0.064}, "O": {"c": 0.08, "perpendicular to c": 0.071}}}, "ground_state": {"method": "r²SCAN", "program": "dft", "energy_above_hull_meV_per_atom": 133, "magnetic_order": "none"}, "notes_on_the_results": {"notes": ["The zone's boundary is listed only where a wave doubles the cell. The softest mode there has 82% of its kinetic energy on Ag and 17% on O, and moves the atoms mostly perpendicular to c. Ag moves furthest.", "The remaining notes are on the crystal's structure and ground state.", "The crystal's relaxation moved far from the starting structure.", "Another structure of this formula, one from the Materials Project in space group Pbcn, lies 133 meV per atom below the crystal."]}, "run_times": {"this_property": ["r²SCAN single point, 9 runs (8 atoms, 8×8×8 k-mesh): 12 to 24 s each on 4 vCPUs, summing to 3.3 min.", "r²SCAN single point, 60 runs: from 8 s (16 atoms, 256 k-points) to 75 s (32 atoms, 128 k-points) on 16 vCPUs, summing to 33 min.", "r²SCAN DFPT permittivity and Born charges with their ground state (8 atoms, 200 k-points, further k-points of its own for the field's response): 29 s on 4 vCPUs (AMD EPYC).", "phonopy, phonon spectrum and thermal properties from given force constants (8 atoms): 4 s on 4 vCPUs (AMD EPYC).", "phonopy, phonon density of states from given force constants (8 atoms): 3 s on 4 vCPUs (AMD EPYC).", "phonopy, phonon dispersion from given force constants (8 atoms): 1 s on 4 vCPUs (AMD EPYC).", "Together these used 9.0 vCPU-hours."]}}